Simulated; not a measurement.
{"formula": "C2H4CdCl2N4", "space_group": "P2_1/c", "property": "relaxed structure and formation energy", "method": {"name": "r²SCAN+rVV10", "program": "dft", "known_error": "On molecular and organic crystals with hydrogen in our tests, none with a Hubbard U, it put 14 formation energies 0.1 eV per atom below their measured enthalpies, and made volumes 5% too small, on average. Its competing phases and elements may have used any of our builds. Put on one zero, their energies agreed within 0.13 meV per atom in nine of ten, but about one magnetic run in fifty ended in another state."}, "notes": ["The hull is built from a list of measured and predicted phases of these elements, in the same method. Most of those were relaxed by a learned potential and then loosely by DFT, which in a few left the potential's cell as it was.", "The formation energy leaves out zero-point energy, which matters with so much hydrogen, and in our tests those of compounds rich in N–H bonds lay 0.06 to 0.19 eV per atom below their measured enthalpies.", "An organic compound can lie far above the hull and still keep, since its bonds change only over high barriers.", "The groups are judged by their atoms' distances, and leave out bonds to metals.", "A label such as C1 counts that element's sites, in the structure's order.", "The formation energy is relative to hcp Cd, graphite, N₂ molecules, H₂ molecules and Cl₂ molecules.", "Our list of phases has no other structure of this formula, so none was compared.", "The gap in r²SCAN+rVV10 is typically 20 to 30% too narrow, by our tests."], "structure": {"cell": {"a": 6.73, "b": 8.959, "c": 11.732, "beta": 116.37}, "sites": [["Cd", "4e", 0.2269, 0.0971, 0.4736], ["C", "4e", 0.222, 0.1806, 0.1919], ["C", "4e", 0.2489, 0.031, 0.0422], ["N", "4e", 0.215, 0.1681, 0.0803], ["N", "4e", 0.2266, 0.0174, 0.9247], ["N", "4e", 0.2241, 0.1994, 0.291], ["N", "4e", 0.299, 0.5881, 0.6168], ["H", "4e", 0.2002, 0.1073, 0.8674], ["H", "4e", 0.2549, 0.5822, 0.3936], ["H", "4e", 0.3113, 0.5843, 0.7062], ["H", "4e", 0.3127, 0.6897, 0.5832], ["Cl", "4e", 0.199, 0.5568, 0.1525], ["Cl", "4e", 0.3442, 0.6564, 0.9037]], "relaxed_in": "r²SCAN+rVV10", "before_relaxation": {"source": "a measured one from the Crystallography Open Database", "space_group": "P2_1/c", "cell": {"a": 6.865, "b": 8.961, "c": 11.769, "beta": 115.06}, "sites": [["Cd", "4e", 0.2298, 0.0953, 0.4764], ["C", "4e", 0.2216, 0.1837, 0.1908], ["C", "4e", 0.2493, 0.0314, 0.043], ["N", "4e", 0.2189, 0.1723, 0.0792], ["N", "4e", 0.2328, 0.0138, 0.9282], ["N", "4e", 0.2345, 0.1957, 0.2917], ["N", "4e", 0.3018, 0.582, 0.6215], ["H", "4e", 0.201, 0.0886, 0.8778], ["H", "4e", 0.2521, 0.5729, 0.4032], ["H", "4e", 0.3158, 0.5692, 0.6971], ["H", "4e", 0.3211, 0.6689, 0.5971], ["Cl", "4e", 0.1911, 0.5565, 0.1527], ["Cl", "4e", 0.3528, 0.653, 0.9075]]}}, "values": {"formation_energy_eV_per_atom": -0.453, "energy_above_hull_meV_per_atom": 83, "cohesive_energy_eV_per_atom": 4.14, "band_gap_eV": 4.75, "gap_is_direct": false, "least_direct_gap_eV": 4.79, "density_g_per_cm3": 2.8, "volume_Å3_per_atom": 12.19, "magnetic_order": "none", "covalent_groups_of_non_metals_per_formula_unit": {"C2H4N4": 1}, "dimensions_of_bonding": 3, "is_polar": false, "nearest_neighbours_Å": {"N–H": 1.01, "C–N": 1.17, "Cd–N": 2.32, "H–Cl": 2.32, "Cd–Cl": 2.59}, "neighbours": {"Cd": "2 N at 2.32 and 2.47 Å and 4 Cl at 2.59 to 2.65 Å [CdN₂Cl₄ octahedron, angles 80 to 98°]", "C1": "2 N at 1.17 and 1.29 Å (176° apart)", "C2": "3 N (1 at 1.32, 1 at 1.33 and 1 at 1.36 Å)", "N1": "2 C at 1.29 and 1.36 Å (118° apart) and 1 Cd at 2.47 Å", "N2 and N4": "2 H at 1.01 Å (117 to 118° apart) and 1 C at 1.32 to 1.33 Å", "N3": "1 C at 1.17 Å and 1 Cd at 2.32 Å (C–N–Cd 148°)", "H1": "1 N at 1.01 Å, facing 1 N at 1.99 Å (N–H···N 165°)", "H2 and H3": "1 N at 1.01 Å, facing 1 Cl at 2.32 to 2.41 Å (N–H···Cl 157 to 162°)", "H4": "1 N at 1.01 Å, facing 1 Cl at 2.60 Å (N–H···Cl 148°)", "Cl1": "2 Cd at 2.59 and 2.60 Å (94° apart)", "Cl2": "1 H at 2.32 Å (bonded to another atom) and 2 Cd at 2.64 and 2.65 Å (Cd–Cl–Cd 94°)"}, "shortest_distances_of_other_pairs_Å": {"Cd–Cd": 3.8}, "lowest_mixture_of_other_formulas": [{"formula": "Cd(NH3)2Cl2", "space_group": "C2/m", "share_of_atoms": 0.564, "formation_energy_eV_per_atom": -0.738, "structure_is_from": "the Materials Project"}, {"formula": "N2", "space_group": "P4_2/mnm", "share_of_atoms": 0.205, "formation_energy_eV_per_atom": -0.047, "structure_is_from": "the Materials Project"}, {"formula": "C", "share_of_atoms": 0.154}, {"formula": "CdCl2", "space_group": "R-3m", "share_of_atoms": 0.077, "formation_energy_eV_per_atom": -1.429, "structure_is_from": "the Materials Project"}], "energy_above_that_mixture_meV_per_atom": 83}, "measured": ["Measured at 298 K: a = 6.865 Å, b = 8.961 Å, c = 11.769 Å and β = 115.06° (Štrukil et al., Chemical Communications, 2010; COD 7112819). The relaxed volume is 3.4% smaller. In the measured cell, the relaxed fractional coordinates put every atom but H within 0.08 Å of its measured place, and every H within 0.24 Å. A measured place of H is often rough, above all where it was found with X-rays, which hardly see H and put it too near the atom that it is bonded to.", "Measured: volume 12.61 Å³/atom (298 K, diffraction)."], "notes_on_the_results": {"notes": ["DFT reaches this structure both by itself and after a learned potential has taken the relaxation's first steps. No distortion of lower symmetry was looked for, except any that an order of spins or orbitals brings, so the crystal may be unstable against one.", "Through its 2 N and 4 Cl, Cd shares edges with 2 Cd. That count leaves out C.", "The relaxed crystal is itself among the listed phases, and the Materials Project or the COD lists a sample in its space group.", "No moments survive from a start with parallel spins.", "The band gap is indirect, from a point near k = (0.41, 0.35, −0.28) to a point near k = (0, 0.39, 0). The least direct gap lies at a point near k = (0, 0.22, 0). Here k is in the reciprocal axes of the conventional cell."]}, "run_times": {"relaxation_and_ground_state": ["The learned potential PET-MAD, first guess at the structure, which DFT may not use (52 atoms): 25 s on 4 vCPUs (AMD EPYC).", "r²SCAN+rVV10 single point, 3 runs (52 atoms): from 15 s (16 k-points, spin-polarised) to 19 s (72 k-points) on 16 vCPUs (AMD EPYC), summing to 51 s.", "r²SCAN+rVV10 relaxation, 2 runs (52 atoms, 8 steps): 18 s (12 k-points) and 28 s (16 k-points) on 16 vCPUs (AMD EPYC).", "r²SCAN+rVV10 single point with band energies, 3 runs (52 atoms, 16 k-points): from 15 s (bands at 35 k-points) to 33 s (bands at 69 k-points) on 16 vCPUs (AMD EPYC), summing to 63 s.", "Together these used 44 vCPU-minutes."]}}